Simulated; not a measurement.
{"formula": "YNi2Tl", "space_group": "Pmma", "property": "electric field gradients and quadrupole couplings", "method": {"name": "r²SCAN", "program": "our DFT code", "known_error": "In our tests on 74 crystals, 83 quadrupole couplings of various elements lay typically 10% from the measured ones, and within 25% four times in five, though small ones can be far off."}, "notes": ["The gradients are for atoms at rest. Vzz is the tensor's principal value of largest size. A coupling is the size of eQVzz/h, for the isotope's tabulated quadrupole moment Q (Stone, IAEA, INDC(NDS)-0833, 2021). A site's number counts its element's sites in the structure's order.", "Spin–orbit coupling is left out, which can move the gradients at and beside Tl. In our tests it moved some heavy elements' by next to nothing, and Bi's in Bi₂Se₃ by over half.", "We haven't compared a gradient at Tl with measurement, so the known error doesn't cover it."], "caution": "Some of these results are doubtful; see the notes after them.", "values": {"sites": {"Y": {"Vzz_1e21_V_per_m2": 3.39, "asymmetry": 0.01}, "Ni1": {"Vzz_1e21_V_per_m2": 1.31, "asymmetry": 0.55, "Vzz_axis": "at 80° to its shortest bond (to Ni)", "isotope": "61Ni", "quadrupole_coupling_size_MHz": 5.14, "highest_NQR_line_MHz": 2.7}, "Ni2": {"Vzz_1e21_V_per_m2": 1.73, "asymmetry": 0.64, "Vzz_axis": "along c (towards a neighbouring Y)", "isotope": "61Ni", "quadrupole_coupling_size_MHz": 6.78, "highest_NQR_line_MHz": 3.61}, "Tl": {"Vzz_1e21_V_per_m2": 14.8, "asymmetry": 0.05}}}, "structure": {"cell": {"a": 5.089, "b": 3.969, "c": 7.108}, "sites": [["Y", "2e", 0.25, 0, 0.2665], ["Ni", "2b", 0, 0.5, 0], ["Ni", "2e", 0.25, 0, 0.8953], ["Tl", "2f", 0.25, 0.5, 0.6466]], "relaxed_in": "r²SCAN", "starting_structure": "a calculated one, made by putting other elements into a structure from the Materials Project or the Crystallography Open Database and relaxing it with the learned potential PET-OMat"}, "ground_state": {"method": "r²SCAN", "program": "our DFT code", "energy_above_hull_meV_per_atom": 10, "magnetic_order": "none"}, "notes_on_the_results": {"notes": ["By Löwdin's projections, Ni1's d orbitals hold 8.87 electrons, and dxy + dx²−y² − (dxz + dyz)/2 − dz² is −0.11, with z along the axis of Vzz; Ni2's d orbitals hold 8.89 electrons, and dxy + dx²−y² − (dxz + dyz)/2 − dz² is −0.04, with z along the axis of Vzz. These counts move charge from anions to cations, so they compare only between sites with like neighbours, and to about 0.03 electron. A positive imbalance makes Vzz more positive, but uneven p orbitals, which aren't counted, often outweigh it.", "The gradient at Ni1 and Ni2 is less sure than the known error says. In our repeats of gradients over 0.3 × 10²¹ V/m² that passed our other checks, our DFT code's and VASP's sizes differed by over a quarter at 17 of 48 sites of Ni and 12 of 44 of Ir, against 4% of all others.", "At Y and Tl, a coarser mesh of k-points may change the gradient by up to a quarter, or by 0.04 × 10²¹ V/m² where it is small."]}, "run_times": {"this_property": ["Our DFT code, r²SCAN single point with electric field gradients, 2 runs (8 atoms): 29 s (2,688 k-points) and 30 s (1,296 k-points) on 16 vCPUs (Intel Xeon).", "Our DFT code, r²SCAN single point (8 atoms, 630 k-points): 69 s on 4 vCPUs (Intel Xeon).", "Together these used 20 vCPU-minutes."]}}